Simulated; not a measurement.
{"formula": "LuNi2", "space_group": "Fd-3m", "property": "relaxed structure and formation energy", "method": {"name": "r²SCAN", "program": "dft", "known_error": "On alloys and other crystals with few anions or none in our tests, it missed measured formation enthalpies by 0.05 eV per atom and volumes by 1.5% on average. Its competing phases and elements may have used one too. Put on one zero, their energies agreed within 0.13 meV per atom in nine of ten, but about one magnetic run in fifty ended in another state."}, "notes": ["A learned potential took the relaxation's first steps, and DFT finished it. No distortion of lower symmetry was looked for, except any that an order of spins or orbitals brings, so the crystal may be unstable against one.", "The hull is built from a list of measured and predicted phases of these elements, in the same method. Most of those were relaxed by a learned potential and then loosely by DFT, which in a few left the potential's cell as it was.", "In our tests the cohesive energies of 22 transition metals missed by 0.4 eV per atom on average, and a compound carries its elements' errors in proportion.", "The states at the Fermi level are averaged over about 0.1 eV."], "caution": "Some of these results are doubtful; see the notes after them.", "values": {"formation_energy_eV_per_atom": -0.464, "energy_above_hull_meV_per_atom": 0, "cohesive_energy_eV_per_atom": 5.01, "band_gap_eV": 0.0, "states_at_fermi_level_per_eV_per_atom": 0.57, "unenhanced_sommerfeld_coefficient_mJ_per_K2_per_mol_of_atoms": 1.33, "density_g_per_cm3": 11.31, "volume_Å3_per_atom": 14.31, "magnetic_order": "none", "dimensions_of_bonding": 3, "is_polar": false, "nearest_neighbours_Å": {"Ni–Ni": 2.48, "Lu–Ni": 2.9}, "neighbours": {"Lu": "12 Ni at 2.90 Å and 4 Lu at 3.03 Å", "Ni": "6 Ni at 2.48 Å and 6 Lu at 2.90 Å [icosahedron]"}, "lowest_mixture_of_other_formulas": [{"formula": "Lu7Ni16", "space_group": "I-42m", "share_of_atoms": 0.852, "formation_energy_eV_per_atom": -0.431, "structure_is_by_analogy": true}, {"formula": "LuNi", "space_group": "Pnma", "share_of_atoms": 0.148, "formation_energy_eV_per_atom": -0.453, "structure_is_from": "the Materials Project"}], "energy_above_that_mixture_meV_per_atom": -30}, "measured": ["Measured at an unlisted temperature: a = 7.064 Å (Rare Earths in Modern Science and Technology, (Rare Earth Res. Conf.) 1964, 215, 1965; COD 1537901). The relaxed volume is 2.6% smaller.", "Measured: volume 14.81 Å³/atom (diffraction).", "Measured: volume 14.69 Å³/atom (diffraction)."], "structure": {"origin_choice": 2, "cell": {"a": 7.002}, "sites": [["Lu", "8a", 0.125, 0.125, 0.125], ["Ni", "16d", 0.5, 0.5, 0.5]], "relaxed_in": "r²SCAN", "before_relaxation": {"source": "a measured one from the Crystallography Open Database", "space_group": "Fd-3m", "origin_choice": 2, "cell": {"a": 7.064}, "sites": [["Lu", "8a", 0.125, 0.125, 0.125], ["Ni", "16d", 0.5, 0.5, 0.5]]}}, "notes_on_the_results": {"notes": ["The formation energy is relative to hcp Lu (ferromagnetic in r²SCAN, unlike the real metal; the moments lower it by about 25 meV per atom) and ferromagnetic fcc Ni.", "Learned potentials relaxed some other structures of this formula and put them higher, and DFT didn't calculate them, so one may still be lower. The nearest is in space group P6_3/mmc, and is estimated to lie about 25 meV per atom higher.", "The relaxed crystal is itself among the listed phases, one from the Materials Project, and the Materials Project or the COD lists a sample in its space group.", "No lower state came from starting with parallel spins. The first, coarse run had moments, which died in the relaxation."]}, "run_times": {"relaxation_and_ground_state": ["r²SCAN single point, 5 runs (6 atoms): from 6 s (7×7×7 k-mesh, light settings) to 8 s (7×7×7 k-mesh, spin-polarised, light settings) on 4 vCPUs (AMD EPYC), summing to 36 s.", "r²SCAN relaxation, 2 runs (6 atoms, 432 k-points, spin-polarised): 13 s (5 steps) and 13 s (4 steps) on 4 vCPUs (AMD EPYC).", "r²SCAN single point with band energies (6 atoms, 8×8×8 k-mesh, bands at 96 k-points): 12 s on 4 vCPUs (AMD EPYC).", "Together these used 4.9 vCPU-minutes."]}}